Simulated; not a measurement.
{"formula": "MgTiF6", "space_group": "R-3", "property": "band gap under pressure", "method": {"name": "r²SCAN, from cells of slightly less and more volume with the shape and atoms relaxed, at 0 K", "program": "dft", "known_error": "In our tests of r²SCAN on nine mostly stiff crystals without moments, the gap's dE/d ln V was on average 1.0 eV from the measured one and its dE/dP 7 meV per GPa, though a soft crystal's error per GPa can be many times that."}, "notes": ["The remaining notes are on the crystal's structure and ground state.", "The gap of a halide in r²SCAN is typically 25 to 35% too narrow, by our tests."], "values": {"gap_slope_with_pressure_meV_per_GPa": 167, "gap_slope_with_log_volume_eV": -2.18, "least_direct_gap_slope_with_log_volume_eV": -2.34, "hydrostatic_bulk_modulus_GPa": 13.0}, "structure": {"cell": {"a": 5.241, "c": 13.344}, "sites": [["Mg", "3a", 0, 0, 0], ["Ti", "3b", 0, 0, 0.5], ["F", "18f", 0.0101, 0.425, 0.2475]], "relaxed_in": "r²SCAN", "starting_structure": "a calculated one from the Materials Project"}, "ground_state": {"method": "r²SCAN", "program": "dft", "energy_above_hull_meV_per_atom": 0, "band_gap_eV": 5.35, "magnetic_order": "none"}, "notes_on_the_results": {"notes": ["With 2% less and more volume (steps of 0.02 in ln V), and the shape and atoms relaxed, the pressure changes by +0.26 and −0.26 GPa, which is a bulk modulus of 13.0 GPa. Each 1% of volume changes a by 0.51% and c by −0.02%.", "The r²SCAN gap changes by +43 meV when squeezed and by −45 meV when stretched, so dE/d ln V is −2.18 eV and dE/dP is 167.4 meV per GPa.", "The least direct gap changes by +46 meV when squeezed and by −48 meV when stretched, so its dE/d ln V is −2.34 eV and its dE/dP is 179.8 meV per GPa."]}, "run_times": {"this_property": ["r²SCAN relaxation in a fixed cell, 5 runs (8 atoms, 7×7×7 k-mesh): from 6 s (1 step) to 9 s (4 steps) on 16 vCPUs (AMD EPYC), summing to 39 s.", "r²SCAN single point with band energies, 3 runs (8 atoms, 98 k-points, bands at 41 k-points): 7 s each on 4 vCPUs (AMD EPYC), summing to 21 s.", "Together these used 12 vCPU-minutes."]}}